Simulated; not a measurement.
{"formula": "Sc2NiAs", "space_group": "Amm2", "property": "relaxed structure and formation energy", "method": {"name": "r²SCAN", "program": "dft", "known_error": "On compounds other than oxides and halides in our tests, it missed measured formation enthalpies by 0.06 eV per atom and volumes by 1.6% on average. Its competing phases and elements may have used any of our builds. Put on one zero, their energies agreed within 0.13 meV per atom in nine of ten, but about one magnetic run in fifty ended in another state."}, "notes": ["A learned potential took the relaxation's first steps, and DFT finished it. No distortion of lower symmetry was looked for, except any that an order of spins or orbitals brings, so the crystal may be unstable against one.", "The hull is built from a list of measured and predicted phases of these elements, in the same method. Most of those were relaxed by a learned potential and then loosely by DFT, which in a few left the potential's cell as it was.", "In our tests the cohesive energies of 22 transition metals missed by 0.4 eV per atom on average, and a compound carries its elements' errors in proportion.", "The states at the Fermi level are averaged over about 0.1 eV.", "A label such as Sc1 counts that element's sites, in the structure's order.", "The formation energy is relative to hcp Sc (ferromagnetic in r²SCAN, unlike the real metal; the moments lower that metal by about 40 meV per Sc atom), ferromagnetic fcc Ni and black As (not its usual form).", "Our list of phases has no other structure of this formula, so none was compared."], "structure": {"cell": {"a": 3.835, "b": 3.705, "c": 9.939}, "sites": [["Sc", "2a", 0, 0, 0], ["Sc", "2b", 0.5, 0, 0.2857], ["Ni", "2a", 0, 0, 0.7297], ["As", "2b", 0.5, 0, 0.5705]], "relaxed_in": "r²SCAN", "before_relaxation": {"source": "a calculated one from the Alexandria database", "space_group": "Amm2", "cell": {"a": 3.875, "b": 3.7, "c": 9.993}, "sites": [["Sc", "2a", 0, 0, 0], ["Sc", "2b", 0.5, 0, 0.2859], ["Ni", "2a", 0, 0, 0.7285], ["As", "2b", 0.5, 0, 0.5694]]}}, "values": {"formation_energy_eV_per_atom": -0.994, "energy_above_hull_meV_per_atom": 36, "cohesive_energy_eV_per_atom": 4.89, "band_gap_eV": 0.0, "states_at_fermi_level_per_eV_per_atom": 0.44, "unenhanced_sommerfeld_coefficient_mJ_per_K2_per_mol_of_atoms": 1.05, "density_g_per_cm3": 5.26, "volume_Å3_per_atom": 17.65, "magnetic_order": "none", "dimensions_of_bonding": 3, "is_polar": true, "nearest_neighbours_Å": {"Ni–As": 2.49, "Sc–Ni": 2.69}, "neighbours": {"Sc1": "3 Ni (1 at 2.69 and 2 at 2.94 Å), 4 As at 2.76 Å and 6 Sc (4 at 3.41 and 2 at 3.43 Å)", "Sc2": "4 Ni at 2.72 Å, 3 As at 2.83 Å and 6 Sc (4 at 3.41 and 2 at 3.43 Å)", "Ni": "2 As at 2.49 Å and 7 Sc (1 at 2.69, 4 at 2.72 and 2 at 2.94 Å)", "As": "2 Ni at 2.49 Å (101° apart) and 7 Sc (4 at 2.76 and 3 at 2.83 Å)"}, "shortest_distances_of_other_pairs_Å": {"Ni–Ni": 3.71}, "lowest_mixture_of_other_formulas": [{"formula": "ScAs", "space_group": "Fm-3m", "share_of_atoms": 0.5, "formation_energy_eV_per_atom": -1.593, "structure_is_from": "the Materials Project"}, {"formula": "ScNi", "space_group": "Pm-3m", "share_of_atoms": 0.5, "formation_energy_eV_per_atom": -0.466, "structure_is_from": "the Materials Project"}], "energy_above_that_mixture_meV_per_atom": 36}, "notes_on_the_results": {"notes": ["Through its 4 As, Sc1 shares edges with 6 Sc, and corners with 12 Sc (Sc–As–Sc 75 to 151°). Through its 3 As, Sc2 shares edges with 2 Sc, and corners with 14 Sc (Sc–As–Sc 75 to 139°). That count leaves out Ni.", "The relaxed crystal is itself among the listed phases, one from Alexandria.", "No lower state came from starting with parallel spins."]}, "run_times": {"relaxation_and_ground_state": ["The learned potential PET-OMat, first guess at the structure, which DFT may not use (4 atoms): 10 s on 4 vCPUs (AMD EPYC).", "r²SCAN single point (4 atoms, 120 k-points, spin-polarised): 9 s on 4 vCPUs (Intel Xeon 6975P-C).", "r²SCAN relaxation (4 atoms, 560 k-points, 5 steps): 12 s on 4 vCPUs (Intel Xeon 6975P-C).", "r²SCAN relaxation (4 atoms, 3,240 k-points, 4 steps): 21 s on 16 vCPUs (Intel Xeon).", "r²SCAN single point, 3 runs (4 atoms, 672 k-points, light settings): from 9 s to 17 s (spin-polarised) on 4 vCPUs (AMD EPYC), summing to 43 s.", "r²SCAN single point with band energies (4 atoms, 672 k-points, bands at 491 k-points): 26 s on 4 vCPUs (Intel Xeon Platinum 8259CL).", "Together these used 12 vCPU-minutes."]}}